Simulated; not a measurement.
{"formula": "TiPd5Al4", "space_group": "P4/mmm", "property": "relaxed structure and formation energy", "method": {"name": "r²SCAN", "program": "dft", "known_error": "On alloys and other crystals with few anions or none in our tests, it missed measured formation enthalpies by 0.05 eV per atom and volumes by 1.5% on average. Its competing phases and elements may have used any of our builds. Put on one zero, their energies agreed within 0.13 meV per atom in nine of ten, but about one magnetic run in fifty ended in another state."}, "notes": ["A learned potential took the relaxation's first steps, and DFT finished it. No distortion of lower symmetry was looked for, except any that an order of spins or orbitals brings, so the crystal may be unstable against one.", "The hull is built from a list of measured and predicted phases of these elements, in the same method. Most of those were relaxed by a learned potential and then loosely by DFT, which in a few left the potential's cell as it was.", "In our tests the cohesive energies of 22 transition metals missed by 0.4 eV per atom on average, and a compound carries its elements' errors in proportion.", "The states at the Fermi level are averaged over about 0.1 eV.", "A label such as Pd1 counts that element's sites, in the structure's order.", "The formation energy is relative to ω-Ti (lower in r²SCAN than its usual form), fcc Pd (ferromagnetic in r²SCAN, unlike the real metal; the moments lower that metal by about 10 meV per Pd atom) and fcc Al.", "Our list of phases has no other structure of this formula, so none was compared.", "r²SCAN can give a metal moments that are too large, or that the real one lacks, and can choose the wrong order."], "caution": "Some of these results are doubtful; see the notes after them.", "values": {"formation_energy_eV_per_atom": -0.829, "energy_above_hull_meV_per_atom": 36, "cohesive_energy_eV_per_atom": 4.78, "band_gap_eV": 0.0, "states_at_fermi_level_per_eV_per_atom": 0.45, "unenhanced_sommerfeld_coefficient_mJ_per_K2_per_mol_of_atoms": 1.05, "density_g_per_cm3": 7.88, "volume_Å3_per_atom": 14.5, "magnetic_order": "antiferromagnetic", "kind_of_order_is_decided_in_this_method": false, "net_moment_μB_per_formula_unit": 0.0, "dimensions_of_bonding": 3, "is_polar": false, "nearest_neighbours_Å": {"Pd–Al": 2.59, "Ti–Pd": 2.82}, "neighbours": {"Ti": "8 Pd at 2.82 Å and 4 Ti at 2.99 Å", "Pd1": "8 Al at 2.64 Å and 4 Pd at 2.99 Å", "Pd2": "4 Al at 2.59 Å, 4 Ti at 2.82 Å and 4 Pd at 2.99 Å", "Pd3": "8 Al (4 at 2.64 and 4 at 2.65 Å) and 4 Pd at 2.99 Å", "Al1": "8 Pd (4 at 2.59 and 4 at 2.65 Å) and 4 Al at 2.99 Å", "Al2": "8 Pd at 2.64 Å and 4 Al at 2.99 Å"}, "shortest_distances_of_other_pairs_Å": {"Ti–Al": 3.36}, "lowest_mixture_of_other_formulas": [{"formula": "PdAl", "space_group": "P2_13", "share_of_atoms": 0.6, "formation_energy_eV_per_atom": -0.926, "structure_is_from": "the Materials Project"}, {"formula": "Pd2TiAl", "space_group": "Fm-3m", "share_of_atoms": 0.4, "formation_energy_eV_per_atom": -0.774, "structure_is_from": "the Materials Project"}], "energy_above_that_mixture_meV_per_atom": 36}, "structure": {"cell": {"a": 2.992, "c": 16.195}, "sites": [["Ti", "1a", 0, 0, 0], ["Pd", "1d", 0.5, 0.5, 0.5], ["Pd", "2h", 0.5, 0.5, 0.1148], ["Pd", "2h", 0.5, 0.5, 0.3054], ["Al", "2g", 0, 0, 0.2073], ["Al", "2g", 0, 0, 0.4027]], "relaxed_in": "r²SCAN", "before_relaxation": {"source": "a calculated one from the Alexandria database", "space_group": "P4/mmm", "cell": {"a": 3.06, "c": 15.841}, "sites": [["Ti", "1a", 0, 0, 0], ["Pd", "1d", 0.5, 0.5, 0.5], ["Pd", "2h", 0.5, 0.5, 0.1139], ["Pd", "2h", 0.5, 0.5, 0.3066], ["Al", "2g", 0, 0, 0.208], ["Al", "2g", 0, 0, 0.4033]]}}, "notes_on_the_results": {"notes": ["The magnetic order is undecided, since the lowest states are too close to rank with confidence."]}, "run_times": {"relaxation_and_ground_state": ["The learned potential PET-MAD, first guess at the structure, which DFT may not use (10 atoms): 15 s on 4 vCPUs (AMD EPYC).", "r²SCAN single point, 7 runs (10 atoms): from 10 s (64 k-points, spin-polarised) to 33 s (576 k-points, spin-polarised) on 4 vCPUs (AMD EPYC), summing to 2.1 min.", "r²SCAN single point, 7 runs (spin-polarised): from 11 s (20 atoms, 162 k-points, light settings) to 97 s (40 atoms, 144 k-points) on 16 vCPUs (AMD EPYC), summing to 4.7 min.", "r²SCAN relaxation, 3 runs (spin-polarised): from 13 s (10 atoms, 288 k-points, 6 steps) to 1.8 min (40 atoms, 144 k-points, 5 steps) on 16 vCPUs (AMD EPYC), summing to 3.3 min.", "r²SCAN single point, 2 runs (20 atoms, spin-polarised, light settings): 24 s (200 k-points) and 27 s (196 k-points) on 16 vCPUs (AMD EPYC).", "r²SCAN single point with band energies (20 atoms, 288 k-points, bands at 128 k-points, spin-polarised): 44 s on 16 vCPUs (AMD EPYC).", "Together these used 2.7 vCPU-hours."]}}